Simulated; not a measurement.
{"material": "amorphous SiO₂/largely crystalline HfO₂ with an oxide layer of 50% Dy and 50% Pr", "family": "dipole layers between amorphous silica and largely crystalline hafnia", "design": {"dopant": "Pr", "codopant": "Dy", "share": 50}, "added_cations_1e14_per_cm2": {"Dy": 3.63, "Pr": 3.63}, "method": "Learned potentials made this structure. NEP89 quenched the two films, and PET-MAD relaxed them, and then, with every mass set to 25 u, melted the middle of the stack at 5000 K, held it at 3200 K for 4.5 ps, cooled it to 1400 K in 9 ps and then to 100 K, and relaxed it. r²SCAN in our DFT code at 500 eV (PAW, Γ point, dipole correction) then relaxed it for up to 12 steps, towards 0.12 eV/Å. Atoms tagged 0 stayed where the potentials put them, and those tagged 2 moved as one body. The undoped stacks' and crystalline oxides' values were calculated beforehand in our DFT code, with the same PAW files. A threshold shift is the vacuum step of a blank, which is the same stack with a layer of HfO₂, less this stack's. The learned potential is poor for open 4f shells, so it melted Y in place of Dy, and only the DFT relaxation tells the two apart. There Dy is trivalent, with its 4f electrons held in the core, so their levels are left out of the gap. The learned potential is poor for open 4f shells, so it melted La in place of Pr, and only the DFT relaxation tells the two apart. There Pr is trivalent, with its 4f electrons held in the core, so their levels are left out of the gap.", "check_against_measurements": "This method missed its check: for six elements, differences between mean shifts were 0.32 V off, where 0.25 was allowed and predicting no change gives 0.44. That supports a large change's direction, and not its size. The other quantities are unchecked. Measured with Dy alone, in other stacks: about −0.25 V from a 1 nm cap, of which an unknown share reached the interface (Van Elshocht et al., Journal of Vacuum Science and Technology B 27, 209, 2009). No measured shift was compared for Pr.", "limits": "There is no silicon channel, gate metal or fixed charge, and the layer was put at the interface by hand. The potentials have no explicit long-range electrostatics. PET-MAD's energies favour large dipoles more than r²SCAN's do, so it probably exaggerates differences between layers. The slab's free faces can set its gap. The melt's height is fixed by an assumed volume for each oxide, which the added thickness mostly repeats.", "note": "This is one small glass. Its step scatters from glass to glass by 0.6 to 1.2 V, depending on the layer, so only the mean of many is a prediction. A state's shares are as our DFT code divides it among the atoms, and another division would give other shares.", "caution": "Some of these results are doubtful; see the notes after them.", "zero_of_the_shifts": "The blank only adds HfO₂ to HfO₂, which should shift nothing, yet its vacuum step lies 0.26 ± 0.05 V from that of the stack with no layer, for an unknown cause. So the zero of these shifts is unsure by about that much, and those from the blank were mostly more negative than the measured ones.", "threshold_shift_of_all_cells_V": {"mean": -0.549, "standard_error": 0.068, "cells": 128, "mean_from_the_stack_with_no_layer": -0.284}, "r2SCAN": {"vacuum_step_hafnia_less_silica_eV": -0.331, "slab_gap_eV": 4.432, "highest_filled_state_shares": {"O": 0.95, "Si": 0.0, "Hf": 0.05, "Pr": 0.0, "Dy": 0.0}, "lowest_empty_state_shares": {"O": 0.66, "Si": 0.12, "Hf": 0.09, "Pr": 0.1, "Dy": 0.03}, "threshold_shift_V": -0.443, "largest_force_left_eV_per_angstrom": 0.112, "dopants": {"Dy": {"effective_coordination_number": 5.6, "oxygen_bond_angstrom": 2.298, "share_of_its_oxygens_on_Si": 0.5, "share_of_its_oxygens_on_Hf": 0.55}, "Pr": {"effective_coordination_number": 4.97, "oxygen_bond_angstrom": 2.412, "share_of_its_oxygens_on_Si": 0.79, "share_of_its_oxygens_on_Hf": 0.26}}, "Si_O_Si_bridges": 39, "oxygens_on_one_Si": 18, "O_O_bonds": 0}, "structure_from_the_learned_potentials": {"cell_angstrom": [10.5, 10.5, 29.0], "elements": "O O O O O O Si O O O O Si O Si O O O O O O Si Si O O O Si O O Si Si O O Si O O O Si Si O O O Si O Si O Si O O O O O Si Si Si O O Si Si O Si O Si O Si O O O Si O O O Si O O O Hf O O O Hf Hf Hf O O O Hf Hf O O O O O O O O O O O Hf O O Hf O Hf O Hf O O Hf Hf O O Hf O O Hf Hf Hf O O O O O Hf Hf Hf O O O O O O Hf O O O Hf Hf O O Hf Hf O O Pr Dy Pr O O Dy O O O Pr O O O Dy O Pr Dy O O O", "tags": "10001101011011010100010001101011110100110100101110011000110110110010001012112222121121221212222111111221211221212112211222212111121221121112221211111111111111111111", "positions_angstrom": [[0.05, 0.688, 16.207], [0.661, 9.747, 8.048], [6.392, 0.08, 5.783], [7.056, 6.276, 7.673], [7.903, 1.404, 15.498], [6.771, 3.934, 9.454], [3.548, 4.322, 8.294], [1.266, 7.968, 12.874], [1.014, 5.761, 5.425], [2.055, 7.949, 9.013], [7.993, 9.642, 10.392], [2.032, 4.522, 5.724], [3.738, 8.337, 11.991], [6.633, 10.112, 9.639], [0.21, 8.219, 5.93], [8.774, 2.235, 9.404], [8.786, 9.761, 6.772], [3.43, 5.168, 9.671], [6.623, 9.384, 8.197], [3.448, 2.837, 8.942], [7.683, 5.137, 8.604], [5.333, 8.518, 11.684], [4.848, 4.446, 7.325], [6.923, 8.059, 5.847], [3.56, 4.6, 5.072], [0.674, 7.04, 9.258], [8.462, 7.524, 11.91], [0.083, 6.417, 7.836], [1.896, 9.57, 9.134], [8.781, 2.547, 7.797], [5.996, 7.226, 10.913], [2.944, 5.296, 12.309], [2.614, 7.941, 16.614], [2.265, 4.313, 18.217], [0.452, 0.403, 5.669], [5.936, 9.606, 18.213], [10.4, 6.648, 6.226], [6.131, 1.59, 6.35], [1.046, 5.907, 10.334], [9.79, 9.818, 12.167], [1.228, 3.154, 5.275], [9.526, 1.704, 15.403], [7.602, 1.926, 6.909], [0.953, 1.858, 6.236], [10.126, 8.085, 9.966], [5.069, 4.354, 5.718], [8.194, 5.937, 9.924], [5.376, 9.695, 10.565], [9.877, 1.238, 13.851], [2.431, 1.623, 6.845], [10.278, 2.245, 7.29], [2.282, 9.003, 12.192], [7.306, 2.504, 10.146], [3.51, 1.493, 8.038], [5.62, 2.829, 5.398], [5.017, 1.381, 7.504], [9.188, 8.777, 11.104], [7.393, 6.443, 11.256], [8.871, 6.285, 5.74], [2.276, 4.948, 10.874], [1.77, 9.824, 10.797], [7.275, 6.494, 6.081], [9.71, 5.738, 14.308], [9.601, 4.924, 15.744], [2.263, 4.556, 7.336], [8.531, 4.134, 7.665], [7.021, 5.459, 12.464], [10.399, 9.663, 6.602], [6.222, 5.468, 5.326], [3.064, 0.186, 8.847], [9.378, 4.297, 18.308], [7.186, 9.444, 6.662], [7.597, 6.745, 20.23], [4.081, 10.271, 23.916], [3.929, 9.311, 19.649], [9.352, 8.148, 19.754], [9.317, 2.625, 21.914], [7.577, 7.831, 23.87], [7.583, 10.274, 23.918], [5.828, 3.872, 23.498], [5.825, 2.928, 19.784], [7.58, 1.214, 22.393], [8.111, 5.373, 16.288], [7.558, 1.496, 20.316], [4.078, 2.578, 23.865], [0.33, 0.445, 18.368], [4.083, 6.459, 22.392], [9.33, 0.095, 22.104], [3.264, 9.402, 16.9], [4.077, 5.022, 23.924], [8.487, 9.002, 14.572], [2.323, 2.618, 21.913], [0.583, 5.018, 23.928], [9.325, 7.872, 21.913], [5.832, 0.096, 22.101], [7.569, 9.248, 20.145], [9.344, 6.804, 18.328], [1.3, 8.14, 15.666], [2.37, 2.868, 19.716], [2.256, 1.28, 18.326], [0.45, 1.47, 20.19], [5.832, 9.124, 23.49], [5.826, 2.622, 21.91], [3.744, 0.919, 14.486], [7.578, 5.023, 23.928], [9.32, 2.947, 19.844], [2.216, 7.179, 18.072], [0.573, 2.576, 23.869], [9.327, 3.873, 23.503], [5.826, 8.125, 19.713], [5.832, 5.343, 22.108], [4.156, 1.462, 20.113], [7.58, 6.462, 22.398], [4.076, 6.788, 20.182], [4.272, 1.438, 16.309], [2.334, 9.12, 23.491], [0.584, 6.456, 22.396], [7.576, 0.202, 18.75], [5.62, 4.128, 14.698], [2.339, 7.868, 21.906], [7.572, 2.58, 23.871], [4.087, 7.829, 23.864], [9.331, 5.346, 22.116], [2.364, 8.123, 19.895], [4.08, 1.21, 22.391], [0.557, 5.426, 18.549], [4.128, 3.984, 19.894], [0.77, 9.304, 19.566], [9.206, 9.593, 18.243], [0.588, 7.827, 23.863], [1.631, 3.458, 11.018], [2.331, 5.34, 22.106], [9.331, 9.125, 23.496], [0.636, 6.758, 20.239], [6.01, 6.823, 18.199], [0.581, 10.267, 23.922], [7.646, 5.517, 18.489], [4.197, 0.337, 18.22], [6.004, 1.59, 18.221], [2.328, 0.092, 22.102], [0.579, 1.208, 22.395], [2.329, 3.872, 23.498], [9.152, 1.627, 18.302], [5.832, 7.871, 21.906], [1.736, 6.09, 14.308], [0.066, 9.454, 14.408], [1.086, 1.694, 12.159], [5.506, 1.231, 13.782], [2.868, 2.381, 13.6], [6.165, 2.719, 16.205], [0.489, 5.399, 16.446], [3.458, 6.732, 15.916], [7.209, 2.437, 11.738], [5.229, 3.725, 12.705], [5.983, 4.181, 17.935], [2.334, 10.249, 13.302], [7.536, 4.061, 19.998], [7.532, 0.219, 13.461], [6.162, 8.88, 13.022], [7.588, 6.893, 14.382], [4.143, 5.518, 18.237], [6.496, 1.211, 9.56], [0.617, 3.987, 20.074], [9.741, 3.298, 15.54]]}, "structure_after_r2SCAN": {"cell_angstrom": [10.5, 10.5, 29.0], "elements": "O O O O O O Si O O O O Si O Si O O O O O O Si Si O O O Si O O Si Si O O Si O O O Si Si O O O Si O Si O Si O O O O O Si Si Si O O Si Si O Si O Si O Si O O O Si O O O Si O O O Hf O O O Hf Hf Hf O O O Hf Hf O O O O O O O O O O O Hf O O Hf O Hf O Hf O O Hf Hf O O Hf O O Hf Hf Hf O O O O O Hf Hf Hf O O O O O O Hf O O O Hf Hf O O Hf Hf O O Pr Dy Pr O O Dy O O O Pr O O O Dy O Pr Dy O O O", "tags": "10001101011011010100010001101011110100110100101110011000110110110010001012112222121121221212222111111221211221212112211222212111121221121112221211111111111111111111", "positions_angstrom": [[0.202, 0.992, 15.766], [0.661, 9.747, 8.048], [6.392, 0.08, 5.783], [7.056, 6.276, 7.673], [7.996, 1.643, 15.215], [6.76, 3.961, 9.445], [3.548, 4.322, 8.294], [1.206, 8.05, 12.654], [1.014, 5.761, 5.425], [2.058, 7.954, 8.976], [7.955, 9.759, 10.374], [2.032, 4.522, 5.724], [3.705, 8.319, 11.837], [6.595, 10.176, 9.602], [0.21, 8.219, 5.93], [8.761, 2.243, 9.398], [8.786, 9.761, 6.772], [3.432, 5.215, 9.624], [6.623, 9.384, 8.197], [3.448, 2.837, 8.942], [7.683, 5.137, 8.604], [5.296, 8.565, 11.557], [4.848, 4.446, 7.325], [6.923, 8.059, 5.847], [3.56, 4.6, 5.072], [0.657, 7.082, 9.236], [8.416, 7.623, 11.807], [0.083, 6.417, 7.836], [1.904, 9.569, 9.095], [8.781, 2.547, 7.797], [6.004, 7.336, 10.72], [2.956, 5.248, 12.195], [2.82, 8.34, 16.08], [2.414, 4.688, 17.728], [0.452, 0.403, 5.669], [6.092, 9.972, 17.695], [10.4, 6.648, 6.226], [6.131, 1.59, 6.35], [1.03, 5.986, 10.337], [9.847, 9.904, 11.994], [1.228, 3.154, 5.275], [9.597, 1.969, 15.016], [7.602, 1.926, 6.909], [0.953, 1.858, 6.236], [10.07, 8.135, 9.855], [5.069, 4.354, 5.718], [8.221, 5.95, 9.892], [5.305, 9.789, 10.488], [9.848, 1.432, 13.477], [2.431, 1.623, 6.845], [10.278, 2.245, 7.29], [2.29, 9.06, 12.079], [7.295, 2.531, 10.124], [3.51, 1.493, 8.038], [5.62, 2.829, 5.398], [5.017, 1.381, 7.504], [9.173, 8.854, 11.008], [7.361, 6.523, 11.154], [8.871, 6.285, 5.74], [2.236, 4.961, 10.775], [1.746, 9.876, 10.714], [7.275, 6.494, 6.081], [9.73, 6.068, 13.938], [9.656, 5.182, 15.302], [2.263, 4.556, 7.336], [8.531, 4.134, 7.665], [6.909, 5.579, 12.352], [10.399, 9.663, 6.602], [6.222, 5.468, 5.326], [3.064, 0.186, 8.847], [9.515, 4.641, 17.864], [7.186, 9.444, 6.662], [7.755, 7.124, 19.73], [4.254, 10.652, 23.413], [4.08, 9.67, 19.112], [9.523, 8.504, 19.235], [9.491, 3.005, 21.412], [7.751, 8.212, 23.368], [7.757, 10.654, 23.416], [6.002, 4.253, 22.996], [5.989, 3.314, 19.324], [7.753, 1.594, 21.891], [8.163, 5.562, 15.889], [7.749, 1.852, 19.808], [4.252, 2.959, 23.363], [0.507, 0.796, 17.904], [4.257, 6.839, 21.89], [9.504, 0.475, 21.602], [3.484, 9.854, 16.135], [4.251, 5.402, 23.421], [8.447, 9.258, 14.378], [2.497, 2.999, 21.41], [0.757, 5.399, 23.425], [9.499, 8.253, 21.41], [6.006, 0.476, 21.598], [7.738, 9.612, 19.614], [9.496, 7.148, 17.82], [1.369, 8.416, 15.371], [2.52, 3.245, 19.226], [2.407, 1.617, 17.873], [0.605, 1.832, 19.706], [6.006, 9.504, 22.988], [6.0, 3.002, 21.408], [3.793, 0.965, 14.399], [7.752, 5.404, 23.425], [9.466, 3.279, 19.361], [2.54, 7.608, 17.565], [0.747, 2.957, 23.366], [9.501, 4.254, 23.0], [5.995, 8.488, 19.193], [6.005, 5.723, 21.606], [4.32, 1.835, 19.639], [7.754, 6.842, 21.896], [4.267, 7.153, 19.682], [4.35, 1.897, 16.035], [2.508, 9.501, 22.988], [0.758, 6.836, 21.893], [7.752, 0.554, 18.223], [5.397, 4.438, 14.512], [2.513, 8.248, 21.404], [7.746, 2.96, 23.368], [4.261, 8.21, 23.361], [9.505, 5.726, 21.613], [2.541, 8.474, 19.401], [4.254, 1.59, 21.888], [0.69, 5.751, 18.086], [4.271, 4.353, 19.41], [0.949, 9.656, 19.066], [9.388, 9.937, 17.738], [0.762, 8.207, 23.36], [1.57, 3.502, 10.786], [2.505, 5.721, 21.603], [9.505, 9.505, 22.993], [0.814, 7.124, 19.718], [6.187, 7.192, 17.676], [0.755, 10.648, 23.419], [7.789, 5.851, 18.049], [4.386, 0.753, 17.807], [6.172, 1.947, 17.795], [2.502, 0.473, 21.599], [0.753, 1.589, 21.893], [2.503, 4.252, 22.996], [9.329, 1.982, 17.798], [6.006, 8.251, 21.404], [1.805, 6.294, 14.045], [0.027, 9.626, 14.184], [1.172, 1.69, 11.984], [5.546, 1.355, 13.677], [2.947, 2.376, 13.346], [6.27, 3.05, 15.816], [0.564, 5.619, 16.006], [3.64, 7.132, 15.367], [7.187, 2.451, 11.707], [5.062, 3.812, 12.536], [6.134, 4.534, 17.527], [2.376, 10.295, 13.158], [7.697, 4.431, 19.567], [7.52, 0.44, 13.221], [6.113, 8.946, 12.887], [7.525, 7.165, 14.171], [4.302, 5.878, 17.744], [6.465, 1.274, 9.508], [0.777, 4.345, 19.598], [9.812, 3.567, 15.067]]}, "notes_on_the_results": {"known_limit": "Where our DFT code holds a lanthanide's 4f shell in the core, it uses pslibrary's PAW files with an added f projector. That projector was set by agreement with VASP, so a repeat in VASP isn't wholly independent. "}, "run_times": ["melt and quench of 2 cells with the learned potential PET-MAD, 64 runs (164 atoms): 3,172 to 6,674 s each on 4 vCPUs (AMD EPYC, Intel Xeon).", "r²SCAN relaxation in our DFT code, 128 runs (164 atoms): 151 to 1,107 s each on 16 vCPUs (AMD EPYC, Intel Xeon).", "HSE06 single point in our DFT code, 4 runs (164 atoms): 592 to 872 s each on 16 vCPUs (AMD EPYC, Intel Xeon)."]}